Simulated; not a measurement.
{"formula": "RbSm3F10", "space_group": "Fm-3m", "property": "surface energy and band edges", "of": {"face": "(1 0 0)", "termination": "Sm, with half a plane of Rb at 0.12 Å and 4 F at 1.12 Å beneath it as cut"}, "method": {"name": "r²SCAN on a slab, with HSE06 for the band edges that are marked so", "program": "our DFT code", "known_error": "In our tests on ten faces, ionisation energies were on average 0.4 eV off in HSE06 and 0.8 in r²SCAN, and up to 1.1 and 1.7 too low (MgO), and seven faces' affinities 0.3 and 0.4 eV off on average, and up to 0.9 and 1.2; the surface energy is untested."}, "notes": ["The band edges are the crystal's own, and leave out the face's states in the gap.", "The cut isn't flat, but goes round some atoms.", "The cut breaks 22.7 Rb–F (2.86 to 3.29 Å) and 11.4 Sm–F (2.41 Å) bonds per nm², for the two new faces together.", "The band edges leave out the 4f levels of Sm, which may really lie in the gap and set the ionisation energy or the affinity.", "The slab is bare and stoichiometric. A learned potential (PET-OMat) chose its cut and starting positions, from which r²SCAN relaxed it, with its middle held. A reconstruction may have been missed.", "The remaining notes are on the crystal's structure and ground state.", "Sm is calculated as trivalent, with its 4f electrons held in the core, so their moment and levels are left out. Its PAW file is pslibrary's, regenerated with an added f projector that was set by agreement with VASP.", "Sm's empty 4f level may really lie below the conduction band, and narrow the gap.", "The gap in r²SCAN is usually too narrow, unless a real 4f level lies inside it."], "caution": "Some of these results are doubtful; see the notes after them.", "values": {"surface_energy_J_per_m2": 0.7, "ionisation_energy_eV": 7.91, "electron_affinity_eV": 0.41, "ionisation_energy_hse06_eV": 9.0, "electron_affinity_hse06_eV": -0.01, "gap_at_face_eV": 7.02, "filled_surface_states_above_valence_top_eV": 0.12, "empty_surface_states_below_conduction_bottom_eV": 0.36, "tensile_surface_stress_averaged_over_directions_N_per_m": 0.2, "outer_atoms_move_out_from_slab_middle_A": {"Sm": -1.11}}, "structure": {"cell": {"a": 11.871}, "sites": [["Rb", "8c", 0.25, 0.25, 0.25], ["Sm", "24e", 0.2604, 0, 0], ["F", "32f", 0.3892, 0.3892, 0.3892], ["F", "48h", 0, 0.1659, 0.1659]], "relaxed_in": "r²SCAN", "starting_structure": "a measured one from the Crystallography Open Database", "slab": {"atoms": 84, "thickness_A": 17.8, "surface_cell": {"a": 8.39, "b": 8.39, "gamma": 90.0}}}, "ground_state": {"method": "r²SCAN", "program": "our DFT code", "energy_above_hull_meV_per_atom": 0, "magnetic_order_without_4f_moments": "none"}, "notes_on_the_results": {"notes": ["Relaxing forms new Sm–F bonds of 2.27 Å in place of severed ones.", "It moves F atoms by up to 1.3 Å, so the values are of a face that has rearranged, and may no longer end as it was cut.", "The lowest of the face's empty states lies only 0.78 eV under the vacuum level, and so may reach well outside the face.", "The gap is wider than any in our tests, so the band edges may be off by more than in those."]}, "run_times": {"this_property": ["The learned potential PET-OMat, first guess at the structure, which DFT may not use (28 atoms): 6 s on 4 vCPUs (AMD EPYC).", "The learned potential PET-OMat, screening and relaxations of candidate slabs, 4 runs: from 2.0 min (at most 128 atoms, 1 face) to 5.9 min (at most 200 atoms, 2 faces) on 16 vCPUs (AMD EPYC), summing to 16 min.", "Our DFT code, r²SCAN relaxation in a fixed cell, 6 runs (4 k-points, cell with vacuum): from 12 s (84 atoms, 4 steps) to 76 s (84 atoms, 5 steps) on 16 vCPUs, summing to 4.2 min.", "Our DFT code, r²SCAN single point, 7 runs (cell with vacuum): from 9 s (56 atoms, 9 k-points) to 88 s (140 atoms, 6 k-points) on 16 vCPUs, summing to 3.0 min.", "Our DFT code, r²SCAN single point, 5 runs: from 33 s (28 atoms, 36 k-points) to 63 s (56 atoms, 4 k-points, cell with vacuum) on 4 vCPUs (Intel Xeon), summing to 3.5 min.", "Our DFT code, r²SCAN single point with band energies, 3 runs (cell with vacuum): from 21 s (84 atoms, 9 k-points, bands at 7 k-points) to 95 s (140 atoms, 6 k-points, bands at 14 k-points) on 16 vCPUs (AMD EPYC), summing to 2.7 min.", "Our DFT code, r²SCAN single point with band energies (28 atoms, 16 k-points, bands at 1 k-point): 14 s on 4 vCPUs (Intel Xeon).", "Our DFT code, HSE06 single point, 3 runs: from 30 s (28 atoms, 16 k-points) to 18 min (56 atoms, 4 k-points, cell with vacuum) on 16 vCPUs (AMD EPYC), summing to 23 min.", "Our DFT code, HSE06 single point (84 atoms, 4 k-points, cell with vacuum): 47 min on 32 vCPUs (Intel Xeon).", "Together these used 39 vCPU-hours.", "These runs were for 3 cuts of its faces together."]}}